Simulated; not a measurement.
{"formula": "MgAl2Te4", "space_group": "I-4", "property": "effective masses", "method": {"name": "r²SCAN+rVV10 without spin–orbit coupling or phonons, as the bare bands' conductivity masses, averaged over each edge's carriers at 300 K", "program": "The DFT code and BoltzTraP2 26.3.1", "known_error": "In our tests against HSE06 with spin–orbit coupling, r²SCAN's mean masses were 8% off for the electrons of 12 semiconductors and 13% off for the holes of nine, which were mostly too light."}, "notes": ["A carrier's mass is the harmonic mean over directions.", "The distance to the next band is the least at one k-point, among the states within 0.1 eV of the edge.", "Spin–orbit coupling on its heavy atoms can change the masses markedly.", "Coordinates of k are in the reciprocal axes of the conventional cell.", "The remaining notes are on the crystal's structure and ground state.", "The gap in r²SCAN+rVV10 is typically 20 to 30% too narrow, by our tests.", "With spin–orbit coupling a gap in r²SCAN+rVV10 is usually too narrow, so it needn't be nearer the real one than the gap without."], "caution": "The crystal's structure or ground state is in some doubt; see the notes after the results.", "structure": {"cell": {"a": 6.194, "c": 11.756}, "sites": [["Mg", "2a", 0, 0, 0], ["Al", "2b", 0, 0, 0.5], ["Al", "2c", 0, 0.5, 0.25], ["Te", "8g", 0.23, 0.2462, 0.6359]], "relaxed_in": "r²SCAN+rVV10", "starting_structure": "a calculated one, made by putting other elements into a structure from the Materials Project or the Crystallography Open Database and relaxing it with the learned potential PET-OMat"}, "values": {"electron_mass_mₑ": 0.55, "electron_masses_by_direction_mₑ": {"in the ab plane": 0.57, "along c": 0.51}, "electron_density_of_states_mass_mₑ": 1.3, "effective_density_of_conduction_states_at_300_K_per_cm3": 3.8e+19, "conduction_bottom_at": "zone-boundary point k = (0, 0, 1)", "distance_to_the_next_conduction_band_eV": 0.03, "hole_mass_mₑ": 0.99, "hole_masses_by_direction_mₑ": {"in the ab plane": 1.0, "along c": 0.91}, "hole_density_of_states_mass_mₑ": 4.9, "effective_density_of_valence_states_at_300_K_per_cm3": 2.7e+20, "valence_top_at": "near k = (0.04, 0.02, 0.01)", "distance_to_the_next_valence_band_eV": 0.0}, "ground_state": {"method": "r²SCAN+rVV10", "program": "dft", "energy_above_hull_meV_per_atom": 0, "magnetic_order": "none"}, "notes_on_the_results": {"notes": ["The remaining notes are on the crystal's structure and ground state.", "Learned potentials relaxed some other structures of this formula and put them higher, and DFT didn't calculate them, so one may still be lower."]}, "run_times": {"this_property": ["r²SCAN+rVV10 single point with band energies, 2 runs (7 atoms, 4×4×4 k-mesh): 9 s (bands at 2 k-points) and 14 s (bands at 39 k-points) on 4 vCPUs (AMD EPYC).", "r²SCAN+rVV10 single point with band energies, 5 runs (7 atoms, 4×4×4 k-mesh): from 15 s (bands at 267 k-points) to 17 s (bands at 264 k-points) on 16 vCPUs (AMD EPYC), summing to 78 s.", "BoltzTraP2, band interpolation and Boltzmann transport (7 atoms, 7 bands, 807 irreducible k-points): 24 s on 4 vCPUs (Intel Xeon).", "Together these used 24 vCPU-minutes."]}}